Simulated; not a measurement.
{"case": "Al in place of Ge or Si at the interface of Si₀.₇₅Ge₀.₂₅ on Si(001)", "method": "The results below are calculated by density functional theory, and not measured. Each follows the name of its functional. The learned potential PET-MAD relaxed 225 starting structures. From its lowest and displacements of the best, r²SCAN in our DFT code (PAW, 500 eV, Gaussian smearing of 0.1 eV) relaxed 23 to 0.02 eV/Å on a shifted 3×3 k-mesh, and gave the listed sites' values on 7×7. The cell keeps the clean superlattice's size. HSE06, also in our DFT code, ran on the whole cell at r²SCAN's structures. Its value is its difference from r²SCAN on 3×3, added to r²SCAN's. Taking that on 2×2 instead moves the energies and shifts that are given by up to 0.01 eV. Band edges are the bulk crystal's in the same functional, placed in the cell by the potential at its atoms. For the lower density, only each region's lowest site, and any undistorted rival of a distorted one, were relaxed again by r²SCAN in a wider cell, with spin where they had it and values on 4×4. The meshes leave a change of under about 0.03 eV between the densities unresolved. A site has spin only where a moment is given. Nothing has spin–orbit coupling.", "check_against_measurements": "Eight partition energies, of B, P and As between Si or Ge and SiGe and of Be and Zn at junctions on GaAs and InP, were compared with values worked out from measured concentrations, after scaling to the measured alloy where that differed. r²SCAN had the preferred side right in all eight and missed them by 0.05 eV (root mean square), and HSE06 by 0.07 eV, against 0.12 eV for guessing no preference. Arsenic was tested only against Ge, and the values on Si are means over two ordered alloys, of which that with 25% Ge gave P no preference. No measurement tested the segregation energies to the interface itself, the shifts, the offsets, any interstitial, any other dopant or host, or any other sort of junction.", "numerical_checks": "In 13 cases at such junctions, r²SCAN single points in VASP came within 0.02 eV of our DFT code's for one segregation energy each and any shift, and a finer k-mesh moved those by up to 0.02 eV. A longer search found no lower site for that energy. In eight more, with Li, Na, Cu, Br, Tl, Pb, Sc and Cd, r²SCAN in VASP came within 0.03 eV.", "limits": "This is one ordered interface at 0 K, with one dopant atom in each cell. It has no steps, dislocations, vacancies, clusters or second phases, which can dominate a real sample, and nothing tests whether so much of the dopant would dissolve.", "interface": "Calculated figures here are r²SCAN's, unless another method is named. The cell is a coherent (001) superlattice of 27 Å of Si and 28 Å of Si₀.₇₅Ge₀.₂₅, in the diamond structure, at r²SCAN's lattice constant of Si (a = 5.444 Å). The Si₀.₇₅Ge₀.₂₅ is compressed by 0.9% in the plane. The Si₀.₇₅Ge₀.₂₅ is an ordered stand-in for the random alloy, in which every atom has one Ge and three Si neighbours. Its planes come in pairs, alternately of pure Si and half Ge, and it ends at both faces in one plane of pure Si. The atoms and the period were relaxed in r²SCAN from the ideal lattice's sites. No intermixed or stepped interface was tried, and there are no dislocations.", "definitions": "The segregation energy is that of the cell with Al on the lowest site found at the interface, less that with it on the lowest found in one side's interior, both in place of Ge or Si. It is negative where the dopant prefers the interface, which reaches from about 3.6 Å under the boundary to 2.8 Å over it. The boundary is the height at which Si, below, meets Si₀.₇₅Ge₀.₂₅. The energies in sites count from that lowest site at the interface. Every cell is neutral and has one dopant, so in an interior too the dopants form a sheet. Its carriers can pass to the other side, 1 to 2 nm away, so that reference isn't a bulk crystal's at a set Fermi level. The shift is the rise that the dopant gives to the bands of Si₀.₇₅Ge₀.₂₅ against those of Si, from the electrostatic potential at each side's deep atoms, followed along its slope to the boundary. Only one of the cell's two interfaces is doped. An offset is the edge of Si₀.₇₅Ge₀.₂₅ less that of Si. Al was also tried as an interstitial, with DFT only where the potential put that near the lowest. Sites that replace different atoms are compared at the chemical potentials that the crystals Si and Si₃Ge set.", "warnings": ["The alloy is one ordered arrangement. In r²SCAN two such alloys on Si departed from a steady trend with Ge by about 0.1 eV in the conduction offset and 0.06 eV in donors' energies, so smaller values needn't have a random alloy's sign."], "dopant_density_in_1e14_per_cm2": 1.69, "segregation_energy_eV": {"from the interior of Si": {"r2SCAN": -0.18, "HSE06": -0.19}, "from the interior of Si₀.₇₅Ge₀.₂₅": {"r2SCAN": 0.04, "HSE06": 0.04}}, "band_offset_shift_eV": {"r2SCAN": null, "HSE06": null}, "lowest_site_at_the_interface": {"relaxed_in": "r2SCAN", "place": "the second atomic layer of Si₀.₇₅Ge₀.₂₅", "sort": "in place of Si", "height_over_the_boundary_A": 2.1, "neighbours": "3 Si at 2.41 to 2.42 Å and 1 Ge at 2.44 Å", "replaces_atom": 87}, "partition_energy_eV": {"inside Si₀.₇₅Ge₀.₂₅ less inside Si": {"r2SCAN": -0.22, "HSE06": -0.23}}, "band_offsets_eV": {"r2SCAN": {"clean": {"valence": 0.17, "conduction": -0.06}}, "HSE06": {"clean": {"valence": 0.2, "conduction": -0.05}}}, "at_a_lower_density_in_r2SCAN": {"dopant_density_in_1e14_per_cm2": 0.84, "segregation_energy_eV": {"from the interior of Si": -0.14, "from the interior of Si₀.₇₅Ge₀.₂₅": 0.05}, "band_offset_shift_eV": null, "neighbours_at_the_interface": "3 Si at 2.41 to 2.42 Å and 1 Ge at 2.44 Å"}, "sites": [{"relaxed_in": "r2SCAN", "place": "the interior of Si", "sort": "in place of Si", "height_over_the_boundary_A": -14.3, "neighbours": "4 Si at 2.42 Å", "replaces_atom": 37, "counts_as_the_interface": false, "energy_eV": {"r2SCAN": 0.18, "HSE06": 0.19}}, {"relaxed_in": "r2SCAN", "place": "the sixth atomic layer of Si", "sort": "in place of Si", "height_over_the_boundary_A": -7.5, "neighbours": "4 Si at 2.42 Å", "replaces_atom": 57, "counts_as_the_interface": false, "energy_eV": {"r2SCAN": 0.18}}, {"relaxed_in": "r2SCAN", "place": "the third atomic layer of Si", "sort": "in place of Si", "height_over_the_boundary_A": -3.4, "neighbours": "4 Si at 2.42 Å", "replaces_atom": 71, "counts_as_the_interface": true, "energy_eV": {"r2SCAN": 0.15}, "band_offset_shift_eV": {"r2SCAN": null}}, {"relaxed_in": "r2SCAN", "place": "the second atomic layer of Si", "sort": "in place of Si", "height_over_the_boundary_A": -2.0, "neighbours": "4 Si at 2.41 to 2.42 Å", "replaces_atom": 75, "counts_as_the_interface": true, "energy_eV": {"r2SCAN": 0.13}, "band_offset_shift_eV": {"r2SCAN": null}}, {"relaxed_in": "r2SCAN", "place": "the first atomic layer of Si", "sort": "in place of Si", "height_over_the_boundary_A": -0.7, "neighbours": "4 Si at 2.41 to 2.42 Å", "replaces_atom": 77, "counts_as_the_interface": true, "energy_eV": {"r2SCAN": 0.14}, "band_offset_shift_eV": {"r2SCAN": null}}, {"relaxed_in": "r2SCAN", "place": "the first atomic layer of Si₀.₇₅Ge₀.₂₅", "sort": "in place of Si", "height_over_the_boundary_A": 0.7, "neighbours": "3 Si at 2.41 to 2.42 Å and 1 Ge at 2.43 Å", "replaces_atom": 81, "counts_as_the_interface": true, "energy_eV": {"r2SCAN": 0.04, "HSE06": 0.05}, "band_offset_shift_eV": {"r2SCAN": null, "HSE06": null}}, {"relaxed_in": "r2SCAN", "place": "the second atomic layer of Si₀.₇₅Ge₀.₂₅", "sort": "in place of Ge", "height_over_the_boundary_A": 2.0, "neighbours": "3 Si at 2.41 to 2.42 Å and 1 Ge at 2.43 Å", "replaces_atom": 85, "counts_as_the_interface": true, "energy_eV": {"r2SCAN": 0.05}, "band_offset_shift_eV": {"r2SCAN": null}}, {"relaxed_in": "r2SCAN", "place": "the second atomic layer of Si₀.₇₅Ge₀.₂₅", "sort": "in place of Si", "height_over_the_boundary_A": 2.1, "neighbours": "3 Si at 2.41 to 2.42 Å and 1 Ge at 2.44 Å", "replaces_atom": 87, "counts_as_the_interface": true, "energy_eV": {"r2SCAN": 0.0, "HSE06": 0.0}, "band_offset_shift_eV": {"r2SCAN": null, "HSE06": null}}, {"relaxed_in": "r2SCAN", "place": "the interior of Si₀.₇₅Ge₀.₂₅", "sort": "in place of Si", "height_over_the_boundary_A": 11.7, "neighbours": "3 Si at 2.41 Å and 1 Ge at 2.43 Å", "replaces_atom": 113, "counts_as_the_interface": false, "energy_eV": {"r2SCAN": 0.0}}, {"relaxed_in": "r2SCAN", "place": "the interior of Si₀.₇₅Ge₀.₂₅", "sort": "in place of Si", "height_over_the_boundary_A": 13.1, "neighbours": "3 Si at 2.41 to 2.42 Å and 1 Ge at 2.43 Å", "replaces_atom": 119, "counts_as_the_interface": false, "energy_eV": {"r2SCAN": -0.04, "HSE06": -0.04}}], "change_in_an_electrons_potential_energy": {"about": "In r²SCAN, with the dopant on that lowest site: the median over the other atoms in slices of 4 Å, against the deep atoms of Si.", "height_over_the_boundary_A": [-26, -22, -18, -14, -10, -6, -2, 2, 6, 10, 15, 18, 21, 26], "eV": [-0.04, -0.03, -0.02, -0.01, 0.01, 0.04, 0.13, 0.11, 0.07, -0.03, -0.05, -0.06, -0.06, -0.05]}, "why_null": ["For r²SCAN's shift, HSE06's shift, the lower density's shift and a shift in sites: the doped cell has a partly filled band or bent bands, so that the shift depends on where it's read."], "structures": {"about": "Cartesian positions in Å, both relaxed in r²SCAN. The doped one has the lowest site at the interface, and began from PET-MAD's relaxed structure. Atoms count from 1.", "cell": [[7.6995, 0.0, 0.0], [0.0, 7.6995, 0.0], [0.0, 0.0, 54.8742]], "boundary_z": 27.24, "clean": ["Si 3.846 1.933 0.700", "Si -0.004 5.783 0.701", "Si 3.846 5.768 0.700", "Si -0.004 1.918 0.701", "Si 0.004 0.001 2.069", "Si 3.854 3.850 2.068", "Si 3.840 0.001 2.056", "Si -0.010 3.850 2.056", "Si 1.925 0.001 3.429", "Si 5.775 3.850 3.429", "Si 5.769 0.001 3.417", "Si 1.920 3.850 3.417", "Si 1.923 1.928 4.784", "Si 5.772 5.778 4.784", "Si 1.923 5.772 4.784", "Si 5.773 1.923 4.784", "Si 3.848 1.926 6.145", "Si -0.002 5.776 6.145", "Si 3.848 5.774 6.145", "Si -0.002 1.924 6.145", "Si -0.001 0.000 7.507", "Si 3.849 3.850 7.507", "Si 3.847 0.000 7.505", "Si -0.003 3.850 7.505", "Si 1.924 0.000 8.868", "Si 5.773 3.850 8.868", "Si 5.773 0.000 8.866", "Si 1.923 3.850 8.866", "Si 1.923 1.925 10.228", "Si 5.774 5.775 10.228", "Si 1.924 5.774 10.228", "Si 5.773 1.925 10.228", "Si 3.849 1.925 11.589", "Si -0.001 5.775 11.589", "Si 3.849 5.774 11.589", "Si -0.001 1.925 11.589", "Si -0.001 0.000 12.950", "Si 3.849 3.850 12.950", "Si 3.849 0.000 12.950", "Si -0.001 3.850 12.950", "Si 1.924 0.000 14.311", "Si 5.774 3.850 14.311", "Si 5.774 0.000 14.311", "Si 1.924 3.850 14.311", "Si 1.925 1.925 15.672", "Si 5.774 5.775 15.672", "Si 1.924 5.775 15.672", "Si 5.774 1.925 15.671", "Si 3.850 1.925 17.033", "Si 0.000 5.774 17.033", "Si 3.849 5.775 17.033", "Si 0.000 1.926 17.032", "Si 0.000 0.000 18.393", "Si 3.849 3.850 18.392", "Si 3.850 0.000 18.395", "Si 0.001 3.850 18.394", "Si 1.924 0.001 19.754", "Si 5.774 3.850 19.753", "Si 5.776 0.000 19.755", "Si 1.926 3.850 19.755", "Si 1.926 1.924 21.116", "Si 5.776 5.774 21.115", "Si 1.926 5.776 21.115", "Si 5.775 1.927 21.115", "Si 3.851 1.923 22.476", "Si 0.001 5.772 22.476", "Si 3.851 5.778 22.476", "Si 0.001 1.928 22.476", "Si -0.001 0.001 23.831", "Si 3.849 3.851 23.831", "Si 3.854 0.001 23.844", "Si 0.005 3.851 23.844", "Si 1.919 0.001 25.192", "Si 5.769 3.850 25.192", "Si 5.784 0.001 25.205", "Si 1.934 3.850 25.205", "Si 1.928 1.918 26.560", "Si 5.777 5.768 26.560", "Si 1.928 5.782 26.560", "Si 5.777 1.933 26.560", "Si 3.853 1.898 27.918", "Si 0.003 5.748 27.918", "Si 3.853 5.802 27.918", "Si 0.003 1.952 27.918", "Ge -0.027 0.001 29.292", "Ge 3.822 3.850 29.292", "Si 3.879 0.001 29.307", "Si 0.029 3.850 29.307", "Ge 1.944 0.000 30.704", "Ge 5.794 3.849 30.704", "Si 5.760 0.000 30.717", "Si 1.910 3.850 30.717", "Si 1.927 1.941 32.093", "Si 5.776 5.791 32.093", "Si 1.927 5.758 32.093", "Si 5.776 1.908 32.093", "Si 3.851 1.904 33.449", "Si 0.002 5.754 33.448", "Si 3.851 5.795 33.448", "Si 0.002 1.945 33.448", "Ge -0.022 0.000 34.829", "Ge 3.828 3.850 34.829", "Si 3.871 0.000 34.832", "Si 0.022 3.849 34.832", "Ge 1.947 -0.001 36.241", "Ge 5.796 3.849 36.241", "Si 5.756 -0.001 36.242", "Si 1.907 3.849 36.242", "Si 1.925 1.943 37.624", "Si 5.775 5.793 37.624", "Si 1.925 5.755 37.624", "Si 5.775 1.905 37.624", "Si 3.850 1.905 38.979", "Si 0.000 5.754 38.980", "Si 3.850 5.794 38.980", "Si 0.000 1.944 38.980", "Ge -0.022 0.000 40.361", "Ge 3.828 3.849 40.361", "Si 3.869 0.000 40.362", "Si 0.018 3.849 40.363", "Ge 1.946 0.000 41.774", "Ge 5.795 3.850 41.773", "Si 5.754 -0.001 41.772", "Si 1.904 3.850 41.772", "Si 1.923 1.944 43.155", "Si 5.773 5.794 43.155", "Si 1.923 5.755 43.155", "Si 5.773 1.905 43.155", "Si 3.848 1.905 44.511", "Si -0.002 5.756 44.510", "Si 3.848 5.793 44.510", "Si -0.002 1.943 44.511", "Ge -0.023 -0.001 45.893", "Ge 3.827 3.850 45.893", "Si 3.866 -0.001 45.892", "Si 0.017 3.850 45.892", "Ge 1.945 0.000 47.306", "Ge 5.795 3.850 47.306", "Si 5.752 0.000 47.302", "Si 1.901 3.849 47.302", "Si 1.922 1.945 48.687", "Si 5.772 5.795 48.686", "Si 1.922 5.754 48.686", "Si 5.772 1.904 48.686", "Si 3.847 1.909 50.042", "Si -0.003 5.758 50.042", "Si 3.847 5.791 50.042", "Si -0.003 1.941 50.041", "Ge -0.020 0.000 51.430", "Ge 3.830 3.850 51.430", "Si 3.864 0.000 51.417", "Si 0.014 3.850 51.418", "Ge 1.952 0.001 52.843", "Ge 5.801 3.850 52.842", "Si 5.745 0.000 52.828", "Si 1.895 3.850 52.828", "Si 1.921 1.952 54.216", "Si 5.771 5.802 54.217", "Si 1.921 5.748 54.217", "Si 5.771 1.899 54.217"], "doped": ["Si 3.856 1.932 0.681", "Si 0.006 5.781 0.681", "Si 3.856 5.767 0.681", "Si 0.006 1.917 0.681", "Si 0.014 0.000 2.048", "Si 3.863 3.849 2.048", "Si 3.849 0.000 2.035", "Si -0.001 3.849 2.035", "Si 1.934 0.000 3.408", "Si 5.784 3.849 3.408", "Si 5.778 0.000 3.395", "Si 1.929 3.849 3.395", "Si 1.932 1.928 4.761", "Si 5.781 5.777 4.761", "Si 1.932 5.771 4.761", "Si 5.781 1.922 4.761", "Si 3.857 1.926 6.120", "Si 0.007 5.775 6.120", "Si 3.857 5.773 6.120", "Si 0.007 1.924 6.120", "Si 0.008 0.000 7.481", "Si 3.858 3.850 7.481", "Si 3.856 0.000 7.479", "Si 0.006 3.850 7.479", "Si 1.933 0.000 8.840", "Si 5.782 3.849 8.841", "Si 5.781 0.000 8.838", "Si 1.932 3.849 8.839", "Si 1.933 1.925 10.199", "Si 5.782 5.775 10.199", "Si 1.933 5.774 10.199", "Si 5.782 1.924 10.199", "Si 3.858 1.924 11.559", "Si 0.008 5.775 11.558", "Si 3.858 5.774 11.559", "Si 0.008 1.924 11.558", "Si 0.008 0.000 12.918", "Si 3.858 3.849 12.919", "Si 3.858 0.000 12.919", "Si 0.008 3.849 12.917", "Si 1.933 -0.001 14.279", "Si 5.784 3.849 14.277", "Si 5.784 -0.001 14.279", "Si 1.933 3.849 14.277", "Si 1.933 1.925 15.638", "Si 5.785 5.773 15.638", "Si 1.933 5.773 15.638", "Si 5.785 1.925 15.638", "Si 3.859 1.925 16.995", "Si 0.009 5.772 16.999", "Si 3.859 5.772 16.995", "Si 0.009 1.925 16.999", "Si 0.010 -0.001 18.357", "Si 3.859 3.849 18.357", "Si 3.860 -0.001 18.350", "Si 0.010 3.849 18.362", "Si 1.939 -0.002 19.711", "Si 5.782 3.848 19.719", "Si 5.781 -0.002 19.713", "Si 1.937 3.848 19.721", "Si 1.940 1.918 21.075", "Si 5.781 5.776 21.075", "Si 1.940 5.778 21.075", "Si 5.780 1.920 21.075", "Si 3.860 1.918 22.443", "Si 0.011 5.780 22.424", "Si 3.861 5.777 22.443", "Si 0.011 1.914 22.424", "Si 0.008 -0.002 23.797", "Si 3.858 3.847 23.797", "Si 3.863 -0.003 23.815", "Si 0.014 3.847 23.763", "Si 1.927 -0.003 25.164", "Si 5.805 3.847 25.126", "Si 5.795 -0.003 25.176", "Si 1.917 3.847 25.138", "Si 1.930 1.934 26.513", "Si 5.791 5.746 26.513", "Si 1.930 5.759 26.513", "Si 5.791 1.947 26.513", "Si 3.861 1.929 27.841", "Si 0.012 5.748 27.894", "Si 3.861 5.763 27.841", "Si 0.012 1.945 27.894", "Ge -0.013 -0.004 29.287", "Ge 3.828 3.846 29.247", "Al 3.899 -0.004 29.278", "Si 0.037 3.846 29.284", "Ge 1.944 -0.003 30.732", "Ge 5.796 3.846 30.681", "Si 5.812 -0.003 30.765", "Si 1.923 3.847 30.695", "Si 1.917 1.942 32.092", "Si 5.806 5.777 32.099", "Si 1.917 5.751 32.092", "Si 5.806 1.916 32.099", "Si 3.860 1.904 33.435", "Si 0.015 5.725 33.474", "Si 3.860 5.789 33.435", "Si 0.014 1.969 33.475", "Ge -0.012 -0.003 34.820", "Ge 3.837 3.846 34.823", "Si 3.881 -0.003 34.817", "Si 0.034 3.847 34.873", "Ge 1.959 -0.003 36.234", "Ge 5.795 3.847 36.253", "Si 5.765 -0.003 36.234", "Si 1.930 3.847 36.256", "Si 1.940 1.936 37.624", "Si 5.781 5.796 37.623", "Si 1.941 5.758 37.624", "Si 5.781 1.898 37.623", "Si 3.861 1.898 38.982", "Si 0.011 5.754 38.973", "Si 3.861 5.797 38.982", "Si 0.011 1.940 38.973", "Ge -0.012 -0.002 40.356", "Ge 3.839 3.847 40.355", "Si 3.880 -0.002 40.367", "Si 0.029 3.848 40.354", "Ge 1.954 -0.002 41.770", "Ge 5.807 3.848 41.766", "Si 5.768 -0.002 41.770", "Si 1.915 3.848 41.764", "Si 1.933 1.944 43.148", "Si 5.785 5.791 43.148", "Si 1.933 5.752 43.148", "Si 5.785 1.905 43.148", "Si 3.859 1.905 44.501", "Si 0.010 5.753 44.503", "Si 3.859 5.792 44.501", "Si 0.009 1.943 44.504", "Ge -0.012 -0.001 45.884", "Ge 3.838 3.848 45.884", "Si 3.877 -0.001 45.882", "Si 0.028 3.848 45.885", "Ge 1.956 -0.001 47.294", "Ge 5.805 3.849 47.295", "Si 5.762 -0.001 47.291", "Si 1.913 3.849 47.292", "Si 1.933 1.944 48.674", "Si 5.782 5.795 48.674", "Si 1.933 5.753 48.674", "Si 5.782 1.903 48.674", "Si 3.857 1.908 50.029", "Si 0.008 5.758 50.028", "Si 3.857 5.790 50.029", "Si 0.008 1.940 50.028", "Ge -0.010 -0.001 51.416", "Ge 3.840 3.849 51.416", "Si 3.873 -0.001 51.403", "Si 0.024 3.849 51.402", "Ge 1.961 -0.001 52.827", "Ge 5.811 3.849 52.826", "Si 5.755 -0.001 52.812", "Si 1.905 3.849 52.811", "Si 1.930 1.951 54.199", "Si 5.780 5.801 54.199", "Si 1.930 5.747 54.199", "Si 5.780 1.898 54.199"]}, "run_times": ["r²SCAN relaxation in our DFT code, 28 runs (160 to 320 atoms): 84 to 394 s each on 16 vCPUs (AMD EPYC).", "search of the dopant's sites with the learned potential PET-MAD (160 atoms): 386 s on 16 vCPUs (Intel Xeon).", "r²SCAN single point in our DFT code, 33 runs (2 to 160 atoms): 4 to 360 s each on 16 vCPUs (AMD EPYC).", "run in our DFT code that needed a larger machine (160 atoms): 154 s on 16 vCPUs (AMD EPYC).", "HSE06 single point in our DFT code (160 atoms): 221 s on 60 vCPUs (Intel Xeon).", "HSE06 single point in our DFT code, 4 runs (160 atoms): 109 to 140 s each on 32 vCPUs (AMD EPYC).", "HSE06 single point in our DFT code, 5 runs (160 atoms): 101 to 198 s each on 16 vCPUs (AMD EPYC).", "r²SCAN single point in our DFT code (320 atoms): 322 s on 60 vCPUs (Intel Xeon).", "r²SCAN single point in our DFT code, 3 runs (320 atoms): 278 to 340 s each on 32 vCPUs (AMD EPYC).", "r²SCAN band edges of a bulk crystal in our DFT code, 4 runs (2 to 8 atoms): 4 to 18 s each on 16 vCPUs (AMD EPYC).", "HSE06 band edges of a bulk crystal in our DFT code, 2 runs (2 to 8 atoms): 6 to 17 s each on 16 vCPUs (AMD EPYC)."]}